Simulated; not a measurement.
{"material": "amorphous C₇₆H₁₄B₁₀ at 1.926 g/cm³", "nominal_atomic_percent": {"B": 10.0, "C": 76.0, "H": 14.0}, "how_its_cells_were_made": "Learned potentials (NEPs) cooled 6 melts of about 109 atoms (starting temperature 4000 K) at 35 to 140 K/ps, at the stated density. Of several coolings of each, the amorphous one of lowest energy was annealed by the learned potential PET-MAD. The amorphous ones were 4 from NEP89. VASP, in r²SCAN+rVV10 without spin, then relaxed each glass's atoms at 0 K. Springs hindered gas molecules from forming while it was hot. The density is an input. So fast a quench leaves far more dangling bonds than a real film has, and the composition may really crystallise or unmix.", "cell": "Number 4 of 4. One cell's values scatter about the glass's.", "atoms_in_the_cell": {"B": 10, "C": 83, "H": 16}, "structure": {"method": "A learned potential's quench, last relaxed in r²SCAN+rVV10 by our DFT code.", "cubic_cell_side_angstrom": 9.887, "positions_angstrom": {"B": [[6.5, 4.91, 5.34], [9.81, 9.85, 2.94], [2.34, 1.45, 0.43], [5.31, 9.33, 1.74], [1.13, 9.17, 0.56], [2.54, 7.0, 2.32], [3.43, 3.78, 7.44], [7.41, 8.67, 0.13], [5.82, 9.84, 5.55], [3.22, 3.84, 2.07]], "C": [[1.72, 6.02, 1.51], [9.66, 7.37, 5.64], [2.62, 7.29, 5.24], [8.38, 3.45, 6.16], [7.17, 9.01, 7.33], [4.53, 5.82, 1.56], [7.91, 5.71, 5.52], [1.92, 7.0, 6.63], [5.13, 3.76, 0.78], [0.35, 3.01, 7.57], [9.17, 1.01, 6.54], [8.98, 0.72, 5.15], [0.57, 6.5, 6.33], [4.72, 4.53, 9.6], [8.33, 7.0, 5.32], [5.41, 0.02, 4.11], [4.87, 1.92, 7.09], [5.09, 8.09, 9.2], [7.35, 2.61, 4.13], [6.75, 2.28, 1.79], [7.09, 3.32, 5.43], [4.69, 6.47, 6.44], [1.2, 0.77, 8.23], [6.03, 9.1, 3.12], [7.91, 7.48, 2.51], [1.87, 8.27, 2.91], [7.07, 8.17, 3.47], [3.96, 6.67, 5.16], [6.85, 8.8, 5.91], [0.12, 8.34, 9.64], [5.61, 5.15, 4.09], [7.95, 8.33, 8.38], [1.96, 0.23, 9.46], [9.17, 2.49, 6.77], [6.76, 0.92, 9.09], [1.54, 2.71, 9.8], [7.45, 0.37, 0.35], [4.45, 6.88, 9.03], [9.34, 8.92, 8.47], [5.61, 0.8, 6.81], [4.56, 6.17, 3.99], [4.09, 6.67, 2.65], [2.1, 4.63, 1.39], [1.77, 8.02, 4.37], [3.25, 1.42, 1.65], [5.24, 2.64, 8.28], [0.13, 5.21, 6.61], [7.64, 1.16, 1.61], [8.52, 0.87, 2.73], [9.85, 0.1, 7.67], [0.65, 2.15, 8.72], [9.76, 9.59, 4.47], [5.71, 4.22, 3.09], [1.11, 3.96, 0.64], [8.26, 1.5, 4.02], [8.15, 7.68, 1.13], [6.64, 3.05, 3.0], [5.75, 8.63, 0.42], [3.62, 1.93, 3.93], [2.66, 6.0, 7.45], [4.6, 3.87, 8.38], [1.07, 9.12, 2.15], [2.24, 4.7, 7.61], [5.86, 5.71, 6.56], [8.78, 4.8, 6.14], [6.55, 0.32, 7.79], [0.47, 8.45, 4.96], [4.01, 6.51, 7.69], [0.37, 6.13, 0.97], [4.24, 0.58, 2.11], [4.46, 5.86, 0.17], [7.39, 8.01, 4.89], [5.97, 2.68, 0.67], [4.77, 4.42, 1.99], [3.78, 2.62, 6.44], [0.0, 4.84, 0.46], [6.07, 2.12, 9.28], [0.91, 4.27, 7.31], [8.57, 4.56, 9.72], [2.88, 2.39, 2.72], [9.43, 7.29, 0.61], [3.29, 2.58, 5.15], [4.44, 0.88, 3.51]], "H": [[2.48, 3.3, 5.0], [1.84, 7.97, 7.16], [6.32, 5.72, 7.55], [8.04, 7.25, 8.22], [8.48, 4.98, 8.71], [6.4, 2.69, 5.98], [5.29, 8.6, 8.24], [2.8, 9.46, 9.19], [4.51, 7.7, 2.57], [9.57, 1.92, 9.2], [7.76, 5.0, 0.42], [8.38, 3.49, 9.65], [2.46, 3.04, 9.25], [1.8, 2.42, 2.9], [1.91, 0.97, 7.42], [8.62, 6.8, 2.99]]}}, "density": {"method": "It's an input.", "g_per_cm3": 1.93}, "pressure": {"method": "The static pressure at that density, in r²SCAN+rVV10 by our DFT code.", "known_error": "It was within 1.5 GPa of VASP's in 19 films. It depends on the quench, and isn't a prediction of a deposited film's stress.", "gpa": -0.9}, "thermal_conductivity": {"method": "Calculated by the harmonic theory of Allen and Feldman, in r²SCAN+rVV10 without spin, by our plane-wave PAW DFT code. That relaxed the cell's atoms again at its volume, to 0.003 eV/Å, and found its force constants by perturbation theory, at 500 eV and the k-point (¼, ¼, ¼). They were interpolated to 4×4×4 wavevectors. The long-ranged forces of the Born charges are left out in this cell, where the filled and empty levels at that k-point, which may be a defect's, lie within 0.5 eV, and the levels there are smeared by 0.05 eV. A mode's diffusivity sums its couplings to the others by the heat flux, and we gave that sum's delta function a Gaussian's standard deviation of 2.6 meV, which is four spacings of the lower half of the modes. The modes have Bose–Einstein statistics, and the structure is frozen at every temperature. Anharmonicity, the long free paths of sound waves, any electrons' heat and a film's interfaces are left out.", "known_error": "It failed its check, and can read far too low. For 17 films of silicon nitride, silicon and carbon at room temperature, it gave a median 0.7 of the measured value, and 0.4 to 1.0 for eight in ten. It told them apart no better than one constant does. Hydrogenated silicon came out at a third of the measured value, and a bulk diamond-like carbon at under a tenth. Three carbon films read 0.8 to 1.5 at room temperature, and 0.4 to 0.9 at 100 K.", "cautions": ["Some of these results are doubtful; see the notes after them."], "at_300_k_w_per_m_k": 1.56, "along_x_y_and_z_at_300_k_w_per_m_k": [1.32, 1.46, 1.89], "by_temperature_w_per_m_k": {"100 K": 0.433, "150 K": 0.757, "200 K": 1.06, "250 K": 1.33, "300 K": 1.56, "400 K": 1.89, "500 K": 2.12, "600 K": 2.27}, "notes_on_the_results": {"cautions": ["In this cell, halving or doubling the Gaussian changes the value at 100 K by 12%."]}}, "notes_on_the_results": {"remarks": ["2 of the 6 melts ended with crystallites or stacked layers, and are left out."]}, "run_times": ["r²SCAN+rVV10 relaxation, perturbation theory and Allen–Feldman sums in our DFT code (109 atoms): 407 s on 16 vCPUs (AMD EPYC)."]}